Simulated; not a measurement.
{"formula": "Sc5Ge3", "space_group": "P6_3/mcm", "property": "vacancy", "of": {"defect": "Sc vacancy", "site": ["Sc", "4d", "1/3", "2/3", 0], "charge": 0}, "method": {"name": "r²SCAN supercell, relaxed in a fixed cell", "program": "dft", "known_error": "In 25 pure metals the vacancy's energy was 0.3 eV from the measured one on average and up to 1.1 eV off; no alloy or metallic compound was checked, and of magnetic compounds only two oxides, whose O vacancies were 0.3 and 0.9 eV too high."}, "notes": ["It is in a supercell of 48 atoms that repeats every 9.9 Å.", "In the compound the chemical potential of Sc is at most its element's, and wherever it is lower, the vacancy costs less by as much.", "An element's sites are numbered in the order in which the structure lists them."], "structure": {"cell": {"a": 7.936, "c": 5.902}, "sites": [["Sc", "4d", "1/3", "2/3", 0], ["Sc", "6g", 0.2412, 0, 0.25], ["Ge", "6g", 0.6072, 0, 0.25]], "relaxed_in": "r²SCAN", "starting_structure": "a calculated one from the Materials Project"}, "values": {"formation_energy_with_its_atom_put_in_its_element_eV": 2.31, "the_same_with_no_atom_moved_eV": 2.68, "element_as": "hcp Sc (space group P6_3/mmc, ferromagnetic in r²SCAN, unlike the real metal; the moments lower it by about 40 meV per atom)", "change_of_net_moment_muB": 0.0}, "ground_state": {"method": "r²SCAN", "program": "dft", "energy_above_hull_meV_per_atom": 0, "magnetic_order": "none"}, "notes_on_the_results": {"notes": ["Of the sites that DFT relaxed, the cheapest is Sc1.", "Relaxing moves the nearest atoms: 6 Ge by 0.02 Å outwards on average; 8 Sc by 0.07 to 0.20 Å inwards.", "A learned potential (PET-OMat) gave DFT its first guesses, and found no other low minimum by pushing the atoms around this vacancy. Also relaxed: Sc2, 0.91 eV higher (its largest move is Ge's 0.16 Å)."]}, "run_times": {"this_property": ["The learned potential PET-OMat, relaxations of a supercell with a vacancy (47 atoms, 2 defect positions): 29 s on 16 vCPUs (AMD EPYC).", "r²SCAN relaxation in a fixed cell, 3 runs (3×3×3 k-mesh): from 3.6 min (48 atoms, 3 steps) to 5.2 min (47 atoms, 3 steps) on 16 vCPUs, summing to 13 min.", "r²SCAN single point, 8 runs: from 61 s (47 atoms, 3×3×3 k-mesh) to 20 min (47 atoms, 3×3×3 k-mesh, spin-polarised) on 16 vCPUs, summing to 43 min.", "r²SCAN single point (16 atoms, 81 k-points): 22 s on 4 vCPUs (Intel Xeon).", "Together these used 15 vCPU-hours.", "Its runs, timed or not, include those on the perfect crystal, but not any shared ones behind its element's energy."]}}